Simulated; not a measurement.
{"formula": "LaTi11O20", "space_group": "P-1", "property": "orbital make-up of the electronic states", "method": {"name": "r²SCAN+U (U = 1.4 eV on Ti), with Löwdin's projections of the states", "program": "our DFT code", "known_error": "In our tests on eleven compounds of Cr to Ni, VASP's U, which acts on other orbitals than our DFT code's, gave the d states 1 to 9 points more of the valence edge, in one made the lowest empty state another band's, and moved the d states' centre up by up to 0.4 eV and the anion's p down by up to 0.6 in the five where those were compared, while another choice of orbitals often changes a share by 10 to 60% of itself."}, "notes": ["Our DFT code projects the states on free atoms' orbitals, made orthogonal by Löwdin's method, and our own script averages over energy, so counts and shares are approximate.", "A shell's centre is the mean energy of the middle 80% of its filled states, over all its element's atoms, and its marks are the means around their 10% and 90% points. Its count includes its share of the bonds, so a formally empty shell has one too.", "What a shell has below the lowest energy that is counted, as in the 2s bands of N, O and F, is left out, so its count can be short.", "Energies are from the valence-band top, and states are counted down to −12 eV. A shell may have gaps between its marks, so its centre is a mean and needn't be a level. Weight in a distant band can pull a mark far out, and the centre too.", "The U lowers the filled states of the shell that it acts on and raises the empty ones, so these figures depend on its size.", "The shares of the highest filled and the lowest empty state are means over any states that are degenerate with them. Those within 0.3 eV can differ, since a flatter band nearby can outweigh that state.", "The rest of the states lies in shells that aren't named, such as most elements' outer s, or in no orbital, as between the atoms. Most metals' empty p shells aren't projected on, so their neighbours' counts and shares take in part of that weight.", "The d shell of La is wide enough to take in part of the neighbours' states, so its weight in the filled states can be too high.", "The f shell of La is empty in the free atom, so its count is mixed in from other states, and its weight in the filled states depends much on the projection.", "The remaining notes are on the crystal's structure and ground state.", "r²SCAN+U can choose the wrong magnetic order, or give one to a crystal that really has none.", "A U can give moments to a compound with one d electron that really has none, as it does the metal SrVO₃, and VO₂, whose ions really pair."], "caution": "The crystal's structure or ground state is in some doubt; see the notes after the results.", "values": {"filled_shells": {"La 5d": {"electrons_per_atom": 1.0, "centre_eV": -5.57, "lower_mark_eV": -7.0, "upper_mark_eV": -3.7}, "La 4f": {"electrons_per_atom": 0.2, "centre_eV": -4.58, "lower_mark_eV": -6.4, "upper_mark_eV": -2.1}, "Ti 3d": {"electrons_per_atom": 2.0, "centre_eV": -4.46, "lower_mark_eV": -6.9, "upper_mark_eV": -0.2}, "O 2p": {"electrons_per_atom": 5.0, "centre_eV": -5.14, "lower_mark_eV": -6.8, "upper_mark_eV": -3.6}}, "shares_within_0.3_eV_of_the_valence_band_top_percent": {"Ti 3d": 85, "O 2p": 13, "the rest": 2}, "shares_within_0.3_eV_of_the_conduction_band_bottom_percent": {"Ti 3d": 88, "O 2p": 8, "La 4f": 1, "La 5d": 1, "the rest": 2}, "shares_of_the_highest_filled_state_percent": {"Ti 3d": 82, "O 2p": 16, "the rest": 2}, "shares_of_the_lowest_empty_state_percent": {"Ti 3d": 87, "O 2p": 9, "La 5d": 2, "La 4f": 1, "the rest": 2}}, "structure": {"cell": {"a": 7.12, "b": 7.764, "c": 13.318, "alpha": 89.6, "beta": 92.59, "gamma": 104.5}, "sites": [["La", "2i", 0.0493, 0.1732, 0.2281], ["Ti", "2i", 0.1343, 0.3597, 0.7137], ["Ti", "2i", 0.1727, 0.5682, 0.0723], ["Ti", "2i", 0.1912, 0.2896, 0.9215], ["Ti", "2i", 0.1859, 0.4298, 0.4842], ["Ti", "2i", 0.1885, 0.0671, 0.5691], ["Ti", "2i", 0.1909, 0.9258, 1.0005], ["Ti", "2i", 0.1925, 0.8036, 0.4119], ["Ti", "2i", 0.467, 0.5663, 0.2892], ["Ti", "2i", 0.4805, 0.7867, 0.6306], ["Ti", "2i", 0.486, 0.71, 0.871], ["Ti", "2i", 0.4947, 0.0785, 0.7933], ["O", "2i", -0.0088, 0.5971, 0.1719], ["O", "2i", -0.0049, 0.1053, 0.6752], ["O", "2i", -0.0005, 0.1693, 0.4807], ["O", "2i", -0.002, 0.6831, 0.9687], ["O", "2i", 0.0084, 0.5559, 0.4014], ["O", "2i", 0.0235, 0.0429, 0.9039], ["O", "2i", 0.316, 0.3624, 0.3716], ["O", "2i", 0.3235, 0.9488, 0.6685], ["O", "2i", 0.3222, 0.3309, 0.6027], ["O", "2i", 0.3253, 0.8827, 0.8702], ["O", "2i", 0.3268, 0.6849, 0.5198], ["O", "2i", 0.326, 0.4382, 0.1702], ["O", "2i", 0.3272, 0.5361, 0.9536], ["O", "2i", 0.3396, 0.823, 0.0984], ["O", "2i", 0.3377, 0.179, 0.0283], ["O", "2i", 0.3381, 0.2532, 0.7975], ["O", "2i", 0.3394, 0.0405, 0.4449], ["O", "2i", 0.3465, 0.7672, 0.3064], ["O", "2i", 0.3525, 0.6033, 0.7318], ["O", "2i", 0.3699, 0.1122, 0.2331]], "relaxed_in": "r²SCAN+U (U = 1.4 eV on Ti)", "starting_structure": "a guess, made by putting other elements into another crystal's structure, and relaxing or resizing it with learned potentials"}, "ground_state": {"method": "r²SCAN+U", "program": "our DFT code", "energy_above_hull_meV_per_atom": 15, "magnetic_order": "antiferromagnetic"}, "notes_on_the_results": {"notes": ["The remaining notes are on the crystal's structure and ground state.", "The electrons with a U may settle in several states, and this is the lowest that a search found in this cell."]}, "run_times": {"this_property": ["Our DFT code, r²SCAN+U single point with density of states (64 atoms, 60 k-points, 320-point k-mesh for the density of states, spin-polarised): 58 min on 16 vCPUs (AMD EPYC)."]}}